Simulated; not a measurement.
{"formula": "Ti2CS", "space_group": "P6_3/mmc", "property": "the elastic constants, and the bulk, shear and Young's moduli", "method": {"name": "small strains, starting from the crystal as relaxed in PBEsol", "program": "our DFT code", "run_in": "PBEsol", "as_run": ["Our DFT code strained the relaxed crystal, in PBEsol."], "in_general": "The cell is strained slightly along each independent direction, its atoms are relaxed, and the elastic constants are read from the stresses, in the ground state's own method and magnetic order. The moduli are Hill's means for a dense polycrystal at 0 K. They say how a perfect crystal gives at first, and nothing of when it yields or breaks. Our DFT code, VASP or ABINIT gives the forces and stresses, and our own scripts fit the constants to them. Outside our DFT code they also relax the atoms, and they correct VASP's stress for its cutoff."}, "notes": ["Our DFT code strained the relaxed crystal, in PBEsol."], "values": {"bulk_modulus_in_GPa": 197, "shear_modulus_in_GPa": 145, "Young's_modulus_in_GPa": 350}, "structure": {"cell": {"a": 3.166, "c": 11.143}, "sites": [["Ti", "4f", "1/3", "2/3", 0.5997], ["C", "2a", 0, 0, 0], ["S", "2c", "1/3", "2/3", 0.25]], "relaxed_in": "PBEsol", "starting_structure": "a measured one from the Crystallography Open Database"}, "notes_on_the_results": {"notes": ["Elastic constants in GPa (atoms relaxed under strains of about 2%, x along a and y in the plane of a and b): C₁₁ = 358, C₁₂ = 106, C₁₃ = 116, C₃₃ = 381, C₄₄ = 180.", "A polycrystal, by Hill's mean: bulk modulus 197 GPa, shear modulus 145 GPa, Young's modulus 350 GPa, Poisson's ratio 0.20."]}, "run_times": {"this_calculation": ["Our DFT code, PBEsol relaxation in a fixed cell for the elastic constants, 4 runs (8 atoms, 2,646 k-points): from 5 s (3 steps) to 41 s (4 steps) on 16 vCPUs, summing to 83 s."]}}